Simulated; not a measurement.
{"formula": "DyAlO3", "space_group": "Pnma", "property": "large polarons", "method": {"name": "r²SCAN, by Fröhlich's model and Feynman's solution of it, from the band masses, the Born charges and the vibrations at Γ", "program": "our DFT code", "known_error": "In our tests on six simple semiconductors and halides, the electrons' coupling lay within 20% of the value that follows from measurements in five (listed by Devreese, arXiv:cond-mat/0004497) and was half of it in CuCl (whose measured phonon we took from memory), and holes, edges of d or f bands and compounds of Pb, Bi or Po weren't tested; none of those tests used our PAW files with 4f in the core."}, "notes": ["With 4f held in the core, the band edges are those of the other electrons, and the real crystal may have a 4f level between them.", "Masses are in electron masses, at the polar phonons' energy from each band edge, and α is the Fröhlich coupling. The model leaves out short-range forces, which can trap a carrier whatever its α.", "Here k is in the reciprocal vectors of the cell that is given.", "The remaining notes are on the crystal's structure and ground state.", "Dy is calculated as trivalent, with its 4f electrons held in the core, so their moment and levels are left out. Its PAW file is pslibrary's, regenerated with an added f projector that was set by agreement with VASP.", "The gap in r²SCAN is usually too narrow, but the 4f levels that are left out, above all Pr's and Tb's, can really lie inside a wide gap, and make the real one narrower still."], "caution": "Some of these results are doubtful; see the notes after them.", "values": {"electron_frohlich_coupling": 3.59, "electron_polaron_binding_meV": 292, "electron_polaron_mass_m_e": 4.2, "hole_frohlich_coupling": 3.97, "hole_polaron_binding_meV": 326, "hole_polaron_mass_m_e": 7.5, "mean_longitudinal_polar_phonon_meV": 78}, "structure": {"cell": {"a": 5.319, "b": 7.371, "c": 5.171}, "sites": [["Dy", "4c", 0.0531, 0.25, 0.4874], ["Al", "4a", 0, 0, 0], ["O", "4c", 0.4786, 0.25, 0.5844], ["O", "8d", 0.207, 0.5446, 0.7069]], "relaxed_in": "r²SCAN", "starting_structure": "a calculated one from the Materials Project"}, "ground_state": {"method": "r²SCAN", "program": "our DFT code", "energy_above_hull_meV_per_atom": 0, "magnetic_order_without_4f_moments": "none"}, "notes_on_the_results": {"notes": ["ε∞ is 3.86 and ε₀ is 16.3, and 1/ε∞ − 1/ε₀, as a mean over directions, is 0.198. The longitudinal polar modes that screen most lie between 35 and 94 meV.", "Electrons, at a point near k = (0, 0, 0.13): the conductivity mass is 1.8, and α uses ⟨√m⟩² = 1.8. Summed over the polar modes, α is 3.59, and with a mean phonon of 77 meV the length √(ħ/2mω) is 5.2 Å. The polaron is bound by 292 meV, and its mass is 4.2. By direction and band, the masses run from about 0.98 to 3.2 or more, so one mass stands for them only roughly. So heavy a carrier, with so short a length, may really be a small polaron, which this model doesn't describe.", "Holes, at Γ: the conductivity mass is 2.6, and α uses ⟨√m⟩² = 2.2, over 2 bands. Summed over the polar modes, α is 3.97, and with a mean phonon of 78 meV the length √(ħ/2mω) is 4.7 Å. The polaron is bound by 326 meV, and its mass is 7.5. With the band's anisotropy, the coupling adds to the polaron's mass, to first order, as α = 4.46 would in a round band. The bands' mixing, which is left out, would make the polaron heavier. By direction and band, the masses run from about 0.44 to 5.9 or more, so one mass stands for them only roughly. So heavy a carrier, with so short a length, may really be a small polaron, which this model doesn't describe. Another valley at a point near k = (0.48, 0, 0.5), 0.09 eV further from the gap, is left out.", "Each band within 0.12 eV of an edge is calculated out to 0.4 Å⁻¹ from it, and interpolated smoothly between the calculated directions. The conductivity mass is from the carriers' mean squared speed in those bands, by Boltzmann's weights. Their kT is set to two fifths of the phonons' energy, so that a parabolic band's current would be carried at that energy.", "For the coupling and the range of masses, a band is taken as a parabola in each direction, which understates α and the polaron's mass where it flattens further out. Where it doesn't reach the phonons' energy, the parabola is fitted where it comes nearest to that, and is rough. In the coupling, a split-off band counts by its Boltzmann factor at 300 K, or is left out if it's over 0.04 eV away and flat in some direction. A polaron's mass is the conductivity mass times the factor that Feynman's whole solution gives for the ellipsoid that best fits its band.", "The remaining notes are on the crystal's structure and ground state.", "Learned potentials relaxed some other structures of this formula and put them higher, and DFT didn't calculate them, so one may still be lower."]}, "run_times": {"this_property": ["Our DFT code, r²SCAN DFPT Γ-point phonons, permittivity and Born charges with their ground state (20 atoms, 54 k-points, 96-point k-mesh for the field's response in a reduced basis): 8.4 min on 4 vCPUs (AMD EPYC 9R45).", "Our DFT code, r²SCAN single point with band energies, 2 runs (20 atoms, 54 k-points): 5 s (bands at 56 k-points) and 13 s (bands at 106 k-points) on 16 vCPUs (AMD EPYC).", "Our DFT code, r²SCAN single point with band energies, 4 runs (20 atoms, 54 k-points): from 6 s (bands at 1 k-point) to 12 s (bands at 17 k-points) on 4 vCPUs (Intel Xeon), summing to 38 s.", "Together these used 41 vCPU-minutes."]}}